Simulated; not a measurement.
{"formula": "Ca3Zn2Sn4", "space_group": "C2/m", "property": "plasma frequency and Fermi velocity", "method": {"name": "r²SCAN", "program": "The DFT code and BoltzTraP2 26.3.1", "known_error": "In our tests on 28 metals, its plasma frequencies missed the measured ones by 13% in the median and were mostly too high, most of all in the magnets Fe and FeSn, at 1.7 and 2.6 times the measured."}, "notes": ["BoltzTraP2 interpolated the bands from 642 irreducible k-points. The sums over the Fermi surface are at 300 K, without spin–orbit coupling. The plasma frequency is Drude's, unscreened. All electrons are taken to have one mean free path λ, which isn't calculated. Correlations that make electrons heavier are left out."], "structure": {"cell": {"a": 12.044, "b": 4.501, "c": 8.779, "beta": 103.82}, "sites": [["Ca", "2a", 0, 0, 0], ["Ca", "4i", 0.3809, 0, 0.3026], ["Zn", "4i", 0.2925, 0, 0.6142], ["Sn", "4i", 0.0789, 0, 0.3886], ["Sn", "4i", 0.2979, 0, 0.9261]], "relaxed_in": "r²SCAN", "starting_structure": "a calculated one from the Alexandria database"}, "values": {"plasma_frequency_eV": 2.83, "rms_fermi_velocity_1e5_m_per_s": 6.59, "resistivity_times_mean_free_path_1e-16_ohm_m2": 42.5, "lowest_plasma_frequency_eV": 1.94, "highest_plasma_frequency_eV": 3.27, "resistivity_times_mean_free_path_along_best_axis_1e-16_ohm_m2": 33.5, "resistivity_times_mean_free_path_along_worst_axis_1e-16_ohm_m2": 79.0}, "ground_state": {"method": "r²SCAN", "program": "dft", "energy_above_hull_meV_per_atom": 36, "magnetic_order": "none"}, "notes_on_the_results": {"notes": ["The plasma frequency is 3.27 eV at 8° from [10−1], 3.08 along b and 1.94 at 11° from [101], with a root mean square of 2.83. On their own k-mesh, these sums have 0.18 states per eV and atom at the Fermi level.", "The resistivity times λ is 33.5 × 10⁻¹⁶ Ω m² at 6° from [10−1], 35.5 along b and 79.0 at 12° from [101], with a harmonic mean of 42.5."]}, "run_times": {"this_property": ["r²SCAN single point with band energies, 5 runs (9 atoms, 200 k-points): from 11 s (bands at 88 k-points) to 27 s (bands at 642 k-points) on 16 vCPUs (AMD EPYC), summing to 98 s.", "BoltzTraP2, band interpolation and Boltzmann transport, 3 runs (9 atoms, 5 bands): from 4 s (88 irreducible k-points) to 6 s (642 irreducible k-points) on 4 vCPUs (AMD EPYC), summing to 15 s.", "Together these used 27 vCPU-minutes."]}}